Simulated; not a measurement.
{"formula": "MgHg2Cd2Te5", "space_group": "I-4m2", "property": "refractive index and optical absorption", "method": {"name": "r²SCAN+rVV10 by independent particles, moved to HSE06's gap, without excitons, local fields, phonons or spin–orbit coupling", "program": "dft", "known_error": "In our tests on 54 crystals with direct gaps over 1.2 eV, it missed the refractive index measured below the gap by 3% on average, while Abbe numbers were about a quarter too high, and absorption near the edge was often only half the measured."}, "notes": ["The onsets share the error of HSE06's gap. In our tests on 150 semiconductors to which it gave 1 to 4 eV, HSE06 missed the measured gap by 0.3 eV on average, and was up to about 1 eV too narrow in ionic ones.", "The remaining notes are on the crystal's structure and ground state.", "The ground state's two gaps alone don't show whether spin–orbit coupling has inverted the bands.", "Without spin–orbit coupling, a narrow gap in r²SCAN+rVV10 of a compound of Sb, Te, Hg or Tl can be too wide as well as too narrow.", "With spin–orbit coupling a gap in r²SCAN+rVV10 is usually too narrow, unless the bands are inverted, so it needn't be nearer the real one than the gap without."], "caution": "Some of these results are doubtful; see the notes after them.", "structure": {"cell": {"a": 4.606, "c": 32.43}, "sites": [["Mg", "2a", 0, 0, 0], ["Hg", "4e", 0, 0, 0.1997], ["Cd", "4e", 0, 0, 0.401], ["Te", "2c", 0, 0.5, 0.25], ["Te", "4f", 0, 0.5, 0.0484], ["Te", "4f", 0, 0.5, 0.6491]], "relaxed_in": "r²SCAN+rVV10", "starting_structure": "a calculated one, made by putting other elements into a structure from the Materials Project or the Crystallography Open Database and relaxing it with the learned potential PET-OMat"}, "values": {"refractive_index_at_long_wavelengths": 2.89, "electronic_permittivity": 8.34, "refractive_index_at_589_nm": 3.13, "refractive_index_at_589_nm_by_polarisation": {"across c": 3.15, "along c": 3.11}, "birefringence_at_long_wavelengths": 0.041, "birefringence_at_589_nm": 0.039, "abbe_number": null, "onset_of_direct_absorption_at_1_per_μm_eV": 1.1, "onset_above_band_gap_eV": 0.05, "onset_of_direct_absorption_at_10_per_μm_eV": 1.98, "direct_absorption_at_589_nm_per_μm": 13, "efficiency_of_an_ideal_solar_cell_0.5_μm_thick_by_direct_absorption_percent": 30.3}, "ground_state": {"method": "r²SCAN+rVV10", "program": "dft", "energy_above_hull_meV_per_atom": 4, "magnetic_order": "none"}, "notes_on_the_results": {"notes": ["Every transition is moved up by 0.39 eV, which makes the least direct gap 1.05 eV, as in HSE06. That is also its band gap.", "The transition across r²SCAN+rVV10's least direct gap, at Γ, is allowed: its Kane energy 2|p|²/m is 6.2 eV, as a mean over polarisations (9.3 across c and 0.00 along c). That is summed over the 2 transitions within about 0.03 eV of the lowest. Another strong transition lies only 0.07 eV higher, and isn't counted.", "The polarisations' onsets lie close together: their spread, from where one reaches 1 per μm to where all do, is 0.07 eV.", "Up to 8 eV, the mean ε₂, smoothed, has peaks of 8.2 at 3.2 eV, 12 at 5.2 eV and 8.8 at 6.5 eV.", "Light of 589 nm lies above the direct gap, so the index there is the real part of a complex one, which we haven't tested and which can change fast with the wavelength. The mean index doesn't rise from 656 nm to 486, where it is 3.16 and 3.14, so it has no Abbe number.", "Sunlight (AM1.5G) offers 45.8 mA/cm² above the band gap of 1.05 eV, of which a film 500 nm thick on a mirror, with no reflection at its front, absorbs 43.6. With only the radiative loss of a perfect absorber with that gap, a film's efficiency would be 30.3%.", "Spin–orbit coupling, which is left out, narrows the least direct gap by 0.29 eV, and may move the onsets by as much."]}, "run_times": {"this_property": ["HSE06 single point (10 atoms, 49 k-points): 56 s on 16 vCPUs (AMD EPYC).", "r²SCAN+rVV10 single point with independent-particle optics, 2 runs (10 atoms, 128 k-points): 47 s (1 k-point for the optics, 18 empty bands) and 8.1 min (60 empty bands) on 4 vCPUs (AMD EPYC).", "Together these used 50 vCPU-minutes."]}}